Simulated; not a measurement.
{"material": "YIr on c-BN(001)", "family": "contacts to nitride semiconductors", "design": {"semiconductor": "c-BN", "face": "(001)", "contact": "YIr"}, "name": "YIr on c-BN(001)", "semiconductor": "c-BN", "semiconductor_face": "(001)", "contact": "YIr", "contact_structure": "relaxed from COD 1523282", "contact_space_group": "Pm-3m", "spin": "none, so any magnetic order is left out", "terminating_element": null, "segregated_element": null, "method": "Periodic cells of alternating semiconductor and contact, each with two interfaces and its own orientation of the contact, which takes the strain. The learned potential PET-MAD chose each cell's endings and arrangement. Our DFT code then relaxed all but the semiconductor's middle in r²SCAN (PAW, 480 eV). A barrier joins r²SCAN's Fermi level to the bulk's HSE06 band edges through the electrostatic potential in that middle, with spin–orbit coupling in the valence edge. It and the interface energy are means of the cell's two interfaces. The interface energy is against the bulk semiconductor and the strained contact, whose strain energy is the learned potential's, at the chemical potentials given, which are in the middle of any range that is left free, and against the pure element for any added atoms. That with no reservoir has each cell at the potentials that favour it least, of those that the two crystals allow. A relaxation has settled once its forces are under 0.12 eV/Å and the next step promises under 0.03 eV, or once they are under 0.35 eV/Å and two steps have gained under 0.03 eV.", "check_against_measurements": {"summary": "This method failed its comparison with measurements on such contacts. Against published electron barriers of 13 contacts on GaN and AlN, it was 1.16 eV off (root mean square), though studies of n-type and p-type layers differ by more than that among themselves. Within one study, the difference between two contacts was 1.00 eV off, which is worse than the 0.42 eV of predicting none. AlGaN₂, BN, most compounds and interface energies are unchecked. That comparison came before the search was made to favour stoichiometric faces, and a rerun of most of its cases was still worse than predicting none. The calculated gaps of GaN and AlN are 3.15 and 5.61 eV, against a measured 3.43 (Liu et al., MRS Proceedings) and 6.02 (Physical Review B 82, 075208, 2010). So these values are this method's, and aren't known to be a real contact's.", "properties": {}}, "notes": ["with one cell, the barrier is that of the arrangement found, and another search could give a different one", "every interface is clean and at 0 K; the search lets the outer 3 to 4 Å of each crystal mix, which for a reactive metal can take up most or all of the contact, as that may be only 11 Å thick", "the search is short and can miss the lowest arrangement, and the barriers have no image lowering or band bending", "the k-mesh is shifted to leave out the zone's centre, so states at a band's very edge aren't sampled; a negative barrier means that the Fermi level lies in the band, and its size is rough", "VASP supplied the band edges' small steps from the k-mesh to the true extrema, and the spin–orbit shift", "in choosing the cells, any more or less N than a stoichiometric face has was priced at whichever end of the semiconductor's range of chemical potentials favours it least"], "electron_barrier_eV": 3.58, "hole_barrier_eV": 2.2, "hse06_band_gap_eV": 5.78, "interface_energy_J_per_m2": 2.67, "interface_energy_with_no_reservoir_J_per_m2": 3.21, "values_are": "means over the cells", "cells_without_a_result": 0, "barrier_standard_error_eV": 0.32, "barrier_standard_error_is": "from the difference between a cell's two interfaces", "chemical_potentials_against_the_elements_eV": {"B": -1.32, "N": -1.32, "Y": -0.88, "Ir": -0.88}, "cells": [{"contact_face": "(100)", "contact_strains_percent": [5.8, 5.8], "area_angstrom2": 26.1, "formula": "B35Ir8N35Y10", "electron_barrier_eV": 3.58, "hole_barrier_eV": 2.2, "interface_energy_J_per_m2": 2.67, "rough_electron_barriers_at_the_semiconductors_upper_and_lower_faces_from_the_field_in_its_middle_eV": [3.26, 3.9], "k_mesh": [6, 6, 1], "largest_force_eV_per_angstrom": 0.265, "relaxation_settled": true, "thickest_mixed_layer_angstrom": 0.0, "contact_atoms": 18, "contact_atoms_over_3.6_angstrom_from_the_semiconductors": 11, "structure_from_the_learned_potential": {"lattice_angstrom": [[5.11, 0.0, 0.0], [0.0, 5.11, 0.0], [-1.198, 2.09, 30.728]], "species": ["Y", "Y", "Ir", "Ir", "Y", "Y", "B", "B", "N", "N", "N", "N", "B", "B", "B", "B", "N", "N", "N", "N", "B", "B", "B", "B", "N", "N", "N", "N", "B", "B", "B", "B", "N", "N", "N", "N", "B", "B", "B", "B", "N", "N", "N", "N", "B", "B", "B", "B", "N", "N", "N", "N", "B", "B", "B", "B", "N", "N", "N", "N", "B", "B", "B", "B", "N", "N", "N", "N", "B", "B", "B", "B", "N", "N", "N", "B", "Y", "Y", "Ir", "Ir", "Y", "Y", "Ir", "Ir", "Y", "Y", "Ir", "Ir"], "cartesian_positions_angstrom": [[2.545, 2.557, -11.302], [-0.01, 5.112, -11.3], [2.54, 5.108, -9.456], [5.095, 2.553, -9.461], [5.096, 5.106, -8.158], [2.541, 2.551, -8.158], [5.102, 2.556, -7.139], [2.547, 0.001, -7.141], [-0.0, 1.341, -6.314], [2.555, 3.896, -6.313], [5.11, 3.77, -6.313], [2.554, 1.214, -6.312], [3.833, 1.277, -5.418], [1.279, 3.833, -5.418], [3.833, 3.832, -5.418], [1.279, 1.278, -5.418], [3.849, -0.001, -4.509], [1.294, 2.555, -4.508], [3.816, 2.554, -4.509], [1.261, 5.11, -4.508], [2.556, 2.555, -3.606], [2.556, 0.0, -3.614], [5.111, 2.555, -3.614], [5.11, 0.0, -3.606], [2.555, 3.832, -2.71], [2.555, 1.278, -2.71], [5.11, 3.832, -2.71], [5.11, 1.278, -2.71], [3.832, 1.278, -1.807], [3.832, 3.832, -1.807], [1.278, 1.278, -1.807], [1.278, 3.832, -1.807], [3.832, 2.555, -0.903], [3.832, 5.11, -0.903], [1.278, 2.555, -0.903], [1.278, 5.11, -0.903], [0.0, 0.0, 0.0], [0.0, 2.555, 0.0], [2.555, 0.0, 0.0], [2.555, 2.555, 0.0], [0.0, 1.278, 0.903], [0.0, 3.832, 0.903], [2.555, 1.278, 0.903], [2.555, 3.832, 0.903], [1.278, 3.832, 1.807], [1.278, 1.278, 1.807], [3.832, 3.832, 1.807], [3.832, 1.278, 1.807], [1.278, 5.11, 2.71], [1.278, 2.555, 2.71], [3.832, 5.11, 2.71], [3.832, 2.555, 2.71], [2.554, 2.552, 3.603], [2.554, 0.004, 3.604], [0.002, 2.553, 3.602], [0.002, 0.002, 3.603], [5.109, 3.83, 4.508], [2.552, 3.831, 4.509], [0.005, 1.279, 4.51], [2.554, 1.278, 4.516], [3.824, 3.831, 5.389], [1.282, 3.832, 5.393], [3.84, 1.28, 5.4], [1.275, 1.28, 5.414], [3.836, 0.01, 6.3], [3.83, 2.537, 6.309], [1.276, 5.106, 6.317], [1.276, 2.557, 6.336], [5.1, 2.73, 7.097], [5.103, 4.979, 7.122], [2.561, 0.034, 7.244], [2.548, 2.524, 7.318], [5.088, 3.8, 8.114], [2.527, 1.241, 8.111], [2.664, 3.847, 8.146], [3.875, 4.2, 8.929], [1.35, 4.809, 9.718], [3.907, 1.881, 9.753], [3.904, 4.538, 11.1], [1.356, 2.166, 11.57], [1.348, 4.666, 13.001], [3.903, 2.093, 13.016], [3.903, 4.636, 14.57], [1.346, 2.104, 14.689], [1.349, 4.647, 16.229], [3.903, 2.09, 16.234], [3.903, 4.645, 17.917], [1.347, 2.092, 17.956]]}, "structure_relaxed_in_r2scan": {"lattice_angstrom": [[5.11, 0.0, 0.0], [0.0, 5.11, 0.0], [-1.177, 2.11, 30.602]], "species": ["Y", "Y", "Ir", "Ir", "Y", "Y", "B", "B", "N", "N", "N", "N", "B", "B", "B", "B", "N", "N", "N", "N", "B", "B", "B", "B", "N", "N", "N", "N", "B", "B", "B", "B", "N", "N", "N", "N", "B", "B", "B", "B", "N", "N", "N", "N", "B", "B", "B", "B", "N", "N", "N", "N", "B", "B", "B", "B", "N", "N", "N", "N", "B", "B", "B", "B", "N", "N", "N", "N", "B", "B", "B", "B", "N", "N", "N", "B", "Y", "Y", "Ir", "Ir", "Y", "Y", "Ir", "Ir", "Y", "Y", "Ir", "Ir"], "cartesian_positions_angstrom": [[2.549, 2.561, -11.277], [-0.005, 5.115, -11.274], [2.55, 5.114, -9.438], [5.104, 2.559, -9.424], [5.106, 5.114, -8.145], [2.551, 2.557, -8.144], [5.109, 2.559, -7.131], [2.555, 0.003, -7.133], [0.005, 1.343, -6.317], [2.559, 3.898, -6.317], [5.114, 3.775, -6.316], [2.558, 1.219, -6.318], [3.836, 1.28, -5.419], [1.281, 3.837, -5.417], [3.836, 3.837, -5.417], [1.281, 1.28, -5.417], [3.85, 0.005, -4.512], [1.294, 2.559, -4.512], [3.817, 2.558, -4.514], [1.265, 5.114, -4.511], [2.556, 2.555, -3.613], [2.558, -0.0, -3.619], [5.109, 2.555, -3.62], [5.112, 0.0, -3.613], [2.555, 3.832, -2.71], [2.555, 1.278, -2.71], [5.11, 3.832, -2.71], [5.11, 1.278, -2.71], [3.832, 1.278, -1.807], [3.832, 3.832, -1.807], [1.278, 1.278, -1.807], [1.278, 3.832, -1.807], [3.832, 2.555, -0.903], [3.832, 5.11, -0.903], [1.278, 2.555, -0.903], [1.278, 5.11, -0.903], [0.0, 0.0, 0.0], [0.0, 2.555, 0.0], [2.555, 0.0, 0.0], [2.555, 2.555, 0.0], [0.0, 1.278, 0.903], [0.0, 3.832, 0.903], [2.555, 1.278, 0.903], [2.555, 3.832, 0.903], [1.278, 3.832, 1.807], [1.278, 1.278, 1.807], [3.832, 3.832, 1.807], [3.832, 1.278, 1.807], [1.278, 5.11, 2.71], [1.278, 2.555, 2.71], [3.832, 5.11, 2.71], [3.832, 2.555, 2.71], [2.555, 2.555, 3.615], [2.552, 0.004, 3.614], [-0.0, 2.552, 3.61], [0.003, 0.003, 3.609], [5.116, 3.832, 4.51], [2.554, 3.835, 4.518], [0.003, 1.278, 4.517], [2.546, 1.277, 4.523], [3.829, 3.837, 5.409], [1.283, 3.838, 5.422], [3.834, 1.273, 5.417], [1.272, 1.28, 5.44], [3.834, 0.002, 6.313], [3.833, 2.538, 6.317], [1.266, 5.105, 6.346], [1.274, 2.563, 6.34], [5.105, 2.696, 7.108], [5.09, 5.026, 7.194], [2.56, 0.044, 7.256], [2.545, 2.542, 7.317], [5.093, 3.718, 8.158], [2.527, 1.268, 8.132], [2.673, 3.868, 8.151], [3.908, 4.256, 8.9], [1.348, 4.846, 9.666], [3.928, 1.906, 9.705], [3.916, 4.577, 11.14], [1.417, 2.201, 11.561], [1.38, 4.689, 12.941], [3.941, 2.112, 12.957], [3.925, 4.643, 14.522], [1.365, 2.109, 14.654], [1.366, 4.65, 16.142], [3.918, 2.089, 16.148], [3.926, 4.658, 17.839], [1.368, 2.109, 17.861]]}}], "notes_on_the_results": {"notes": ["the search could add or remove atoms at the chemical potentials given, as if from a reservoir, and the interface energy includes what that gained; had the two crystals been their only source, with pure elements left over, the same cells would give 3.21 J/m², or less if those elements reacted in turn"]}, "run_times": ["structure search with the learned potential PET-MAD, 3 runs (88 to 191 atoms): 345 to 1,293 s each on 16 vCPUs (AMD EPYC, Intel Xeon).", "r²SCAN relaxation in our DFT code (88 atoms): 100 s on 16 vCPUs (AMD EPYC).", "r²SCAN single point in our DFT code (88 atoms): 139 s on 16 vCPUs (AMD EPYC)."]}